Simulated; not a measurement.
{"formula": "Cs2SO4", "space_group": "Pnma", "property": "the electronic and static permittivities, Born charges and optical vibrations at Γ", "method": {"name": "the dielectric response, starting from the crystal as relaxed in HSE06+D3", "program": "our DFT code", "run_in": "HSE06+D3", "as_run": ["Our DFT code calculated the response to a field and the vibrations at Γ by perturbation theory in HSE06+D3, for the relaxed crystal. The force constants come from a coarser k-mesh than usual, and are corrected by the change that r²SCAN shows between the two."], "by_quantity": ["birefringence: HSE06+D3, of the electrons alone, at long wavelengths; in size", "refractive index: HSE06+D3, of the electrons alone, at long wavelengths"], "in_general": "Perturbation theory gives the electronic permittivity and, except in most magnets, the Born charges. Where it can't take the ground state's functional, another stands in. Harmonic vibrations give the ions' part. Against measurements, r²SCAN's electronic permittivity was typically 5% off (HSE06's 2%), at worst 31% high or 66% low, and the top frequency 3%. Across 120 crystals, r²SCAN's static permittivity was typically 4% off below 20, and 21% above. Our DFT code gives the electrons' response and force constants. A repeat uses VASP. Our own scripts take slopes where runs give only forces or Berry phases, impose symmetry and sum rules, find the modes, and apply Gonze and Lee's formulas."}, "notes": ["Our DFT code calculated the response to a field and the vibrations at Γ by perturbation theory in HSE06+D3, for the relaxed crystal. The force constants come from a coarser k-mesh than usual, and are corrected by the change that r²SCAN shows between the two."], "structure": {"cell": {"a": 8.154, "b": 6.198, "c": 10.866}, "sites": [["Cs", "4c", 0.0121, 0.25, 0.2002], ["Cs", "4c", 0.3241, 0.25, 0.9088], ["S", "4c", 0.26, 0.25, 0.5823], ["O", "4c", 0.2031, 0.25, 0.4528], ["O", "4c", 0.4405, 0.25, 0.5873], ["O", "8d", 0.1957, 0.0553, 0.6445]], "relaxed_in": "HSE06+D3", "starting_structure": "a measured one from the Crystallography Open Database"}, "values": {"electronic_permittivity": 2.46, "static_permittivity": 6.6, "refractive_index": 1.568, "birefringence": 0.005, "lowest_optical_vibration_at_Γ_in_cm⁻¹": 39, "highest_vibration_at_Γ_without_the_longitudinal_shift_in_cm⁻¹": 1170, "highest_vibration_at_Γ_with_the_longitudinal_shift_in_cm⁻¹": 1190}, "notes_on_the_results": {"notes": ["Electronic permittivity ε∞, with the ions held: 2.45 along a, 2.47 along b and 2.46 along c, with a mean of 2.46. Well below the gap and above the vibrations, the mean gives a refractive index of 1.568, and the birefringence is 0.005.", "Born charges in e, as means over directions: Cs1 +1.41, Cs2 +1.37, S +3.37, O1 −1.55 (principal values −2.30, −1.21 and −1.15), O2 −1.49 (principal values −2.26, −1.13 and −1.08), O3 −1.55 (principal values −2.34, −1.18 and −1.14).", "Static permittivity, with the ions free and the cell held: 6.25 along a, 6.90 along b and 6.50 along c, with a mean of 6.55. Of the 4.09 that the ions add to the mean, 0.93 comes from the vibration at 112 cm⁻¹ (kinetic energy 51% O, 25% Cs and 23% S), 0.69 from that at 100 cm⁻¹ (65% O, 23% Cs and 12% S) and 0.65 from that at 87 cm⁻¹ (76% O and 15% Cs). The polar vibrations' mean frequency, weighted by what each adds and taken over inverse squares, is 108 cm⁻¹.", "Optical vibrations at Γ, without the longitudinal shift, run from 39 to 1170 cm⁻¹, and number 81. The lowest one's kinetic energy is 78% Cs and 18% O, and the highest one's 54% O and 46% S. With the field that a long polar wave brings, the highest frequency in any direction is 1190 cm⁻¹."]}, "run_times": {"this_calculation": ["Our DFT code, HSE06+D3 DFPT Γ-point phonons with their ground state (28 atoms, 8 k-points): 17 min on 32 vCPUs (Intel Xeon).", "Our DFT code, r²SCAN DFPT Γ-point phonons with their ground state, 2 runs (28 atoms): 35 s (8 k-points) and 51 s (24 k-points) on 16 vCPUs.", "Our DFT code, HSE06 single point (28 atoms, 8 k-points): 44 s on 16 vCPUs (Intel Xeon).", "Our DFT code, HSE06 DFPT permittivity and Born charges with their ground state (28 atoms, 8 k-points): 13 min on 32 vCPUs (AMD EPYC).", "Together these used 17 vCPU-hours."]}}